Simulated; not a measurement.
{"formula": "MgZn3S4", "space_group": "I-42m", "property": "Seebeck coefficient against doping and temperature", "of": {"carriers": "holes"}, "method": {"name": "Boltzmann equation at a constant relaxation time, on HSE06's bands with spin–orbit coupling, as our own script fitted them to its levels and r²SCAN's", "program": "The DFT code and BoltzTraP2 26.3.1", "known_error": "In our only tests with gaps over 1 eV in r²SCAN, on three oxides and TiCoSb, whose gaps reach 2.2 eV, it fell short of all 14 measured coefficients, typically by a third."}, "notes": ["BoltzTraP2 interpolated the bands from 208 k-points that symmetry leaves distinct, and misses further points near the edges by about 1 meV.", "Each mass is that of one parabolic band with as many holes and the same conductivity or Seebeck coefficient.", "The values without an axis are for grains of all orientations side by side.", "While one sign of carrier conducts, the coefficient depends on how the relaxation time changes with energy, and not on its length. The second set of values has scattering in proportion to the density of states, which in doped crystals missed measurements by more, nearly always falling short, and sometimes had the wrong sign.", "Doping only moves the Fermi level in the static crystal's bands, which is crude at 10²¹ per cm³. Phonon drag and polarons are left out, and whether the crystal can be so doped or so heated isn't calculated.", "The remaining notes are on the crystal's structure and ground state.", "The gap in r²SCAN is typically 20 to 30% too narrow, by our tests."], "caution": "Some of these results are doubtful; see the notes after them.", "values": {"net_doping_per_cm3": [1e+18, 1e+19, 1e+20, 1e+21], "seebeck_coefficient_microvolt_per_K": {"300 K": [590, 394, 211, 77], "600 K": [701, 503, 308, 136], "900 K": [758, 560, 363, 178]}, "seebeck_coefficient_with_scattering_by_density_of_states_microvolt_per_K": {"300 K": [507, 312, 143, 51], "600 K": [627, 430, 241, 95], "900 K": [693, 495, 301, 131]}, "seebeck_coefficient_by_axis_microvolt_per_K": {"a": {"300 K": [589, 393, 211, 77], "600 K": [700, 503, 308, 136], "900 K": [758, 560, 363, 178]}, "c": {"300 K": [592, 396, 212, 77], "600 K": [701, 503, 308, 136], "900 K": [758, 560, 363, 178]}}, "conductivity_over_relaxation_time_1e18_per_ohm_m_s": {"300 K": [0.028, 0.28, 2.8, 28], "600 K": [0.028, 0.28, 2.8, 28], "900 K": [0.028, 0.28, 2.8, 28]}, "conductivity_over_relaxation_time_by_axis_1e18_per_ohm_m_s": {"a": {"300 K": [0.028, 0.28, 2.8, 28], "600 K": [0.028, 0.28, 2.8, 28], "900 K": [0.028, 0.28, 2.8, 27]}, "c": {"300 K": [0.028, 0.28, 2.8, 28], "600 K": [0.028, 0.28, 2.8, 28], "900 K": [0.028, 0.28, 2.8, 28]}}, "fermi_level_below_the_valence_band_top_eV": {"300 K": [-0.1, -0.04, 0.03, 0.16], "600 K": [-0.27, -0.15, -0.03, 0.14], "900 K": [-0.47, -0.29, -0.11, 0.12]}, "conductivity_mass_in_electron_masses": {"300 K": [1.0, 1.0, 1.0, 1.0], "600 K": [1.0, 1.0, 1.0, 1.0], "900 K": [1.0, 1.0, 1.0, 1.0]}, "seebeck_mass_in_electron_masses": {"300 K": [2.1, 2.1, 2.3, 2.7], "600 K": [2.5, 2.5, 2.5, 2.7], "900 K": [2.6, 2.6, 2.6, 2.6]}, "highest_power_factor_over_relaxation_time_1e10_W_per_m_K2_s": {"300 K": 17, "600 K": 52, "900 K": 87}, "doping_at_that_power_factor_per_cm3": {"300 K": 6e+20, "600 K": 1e+21, "900 K": 1e+21}, "seebeck_coefficient_at_that_power_factor_microvolt_per_K": {"300 K": 103, "600 K": 136, "900 K": 178}, "gap_of_these_bands_eV": 3.59}, "structure": {"cell": {"a": 5.459, "c": 10.907}, "sites": [["Mg", "2a", 0, 0, 0], ["Zn", "2b", 0, 0, 0.5], ["Zn", "4d", 0, 0.5, 0.25], ["S", "8i", 0.2423, 0.2423, 0.3718]], "relaxed_in": "r²SCAN", "starting_structure": "a calculated one from the Alexandria database"}, "ground_state": {"method": "r²SCAN", "program": "dft", "energy_above_hull_meV_per_atom": 17, "magnetic_order": "none"}, "notes_on_the_results": {"notes": ["The bands are r²SCAN's, corrected by a fit to HSE06's own levels at 55 k-points. Near the edges the fit misses a point that is left out of it by about 2 meV, on average.", "The bands have a gap of 3.59 eV, against a gap of 2.98 eV in r²SCAN with spin–orbit coupling.", "Within 0.3 eV of their top, the valence bands have maxima at Γ (one valley, shared by 2 bands) and at Γ (one valley, 0.08 eV lower).", "The highest power factor is sought among the dopings of 10¹⁷ to 10²¹ per cm³ that give the coefficient the carriers' own sign, and leave the Fermi level within 0.5 eV of the gap. At 600 and 900 K it is still rising at one of those limits."]}, "run_times": {"this_property": ["r²SCAN+SOC single point with band energies, 3 runs (8 atoms, 75 k-points): from 6 s (bands at 30 k-points) to 23 s (bands at 120 k-points) on 16 vCPUs (AMD EPYC), summing to 48 s.", "r²SCAN+SOC single point with band energies (8 atoms, 75 k-points, bands at 8 k-points): 15 s on 4 vCPUs (AMD EPYC).", "Gaussian-process model of a hybrid's correction to the bands, 3 runs: 1 to 2 s each on 4 vCPUs (AMD EPYC), summing to 5 s.", "HSE06+SOC single point with band energies, 2 runs (8 atoms, 32 k-points, light settings): 63 s (bands at 20 k-points) and 1.8 min (bands at 27 k-points) on 16 vCPUs (AMD EPYC).", "BoltzTraP2, band interpolation and Boltzmann transport (8 atoms, 16 bands, 208 irreducible k-points): 7 s on 4 vCPUs (AMD EPYC).", "BoltzTraP2, band interpolation and search for valleys (8 atoms, 16 bands, 208 irreducible k-points): 3 s on 4 vCPUs (AMD EPYC).", "Together these used 60 vCPU-minutes."]}}